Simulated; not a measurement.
{"formula": "La(CN2)Cl", "space_group": "P2_1/m", "property": "point defect", "of": {"defect": "Mg on La's site"}, "method": {"name": "HSE06 supercell at one k-point, with the atoms held where r²SCAN left them after a search in PBEsol, and corrected for its size", "program": "VASP 6.6.1, with our DFT code for the band gap and the permittivities, and pydefect 0.10.1 for the correction", "known_error": "Only two deep acceptors' levels were checked, which were 0.06 and 0.13 eV deeper than measured; it binds localised holes less deeply than our study in r²SCAN, by up to 2 eV in the widest gaps."}, "notes": ["Charges from +1 to −1 were calculated, in a supercell of 60 atoms whose images lie 9.7 Å apart. There, at one mean-value k-point, away from Γ, VASP relaxed eight defect structures with PBEsol, and then, with r²SCAN, the best at each charge that the defect held. A relaxation stops, often at its first step in the second functional, once it is predicted to gain under 4 meV more in the first or 8 meV in the second, and that gain is counted. One that runs out of steps may have up to 50 meV left. The size correction (after Kumagai and Oba) uses a static permittivity of 11.7 to 17.7 by axis.", "Only the nearest neighbours are listed, so longer bonds may be left out.", "The remaining notes are on the crystal's structure and ground state.", "The gap in r²SCAN is typically 20 to 30% too narrow, by our tests."], "caution": "Some of these results are doubtful; see the notes after them.", "values": {"host_band_gap_eV": 4.66, "stable_charges": [0, -1], "further_charges_may_be_stable": true, "transition_levels": [{"charges": "0/-1", "above_valence_band_eV": null, "below_conduction_band_eV": null}]}, "structure": {"cell": {"a": 5.338, "b": 4.035, "c": 7.589, "beta": 100.43}, "sites": [["La", "2e", 0.1781, 0.25, 0.236], ["C", "2e", 0.3466, 0.25, 0.8588], ["N", "2e", 0.1225, 0.25, 0.881], ["N", "2e", 0.5676, 0.25, 0.841], ["Cl", "2e", 0.7445, 0.25, 0.4567]], "relaxed_in": "r²SCAN", "starting_structure": "a measured one from the Crystallography Open Database"}, "ground_state": {"method": "r²SCAN", "program": "our DFT code", "energy_above_hull_meV_per_atom": 0, "magnetic_order": "none"}, "notes_on_the_results": {"notes": ["VASP then ran HSE06 on two of the defect's structures and on the perfect cell, with the atoms held. Those are the states that were stable in r²SCAN or might become so, and the hybrid hasn't tested any other charge. The valence-band top is the perfect cell's highest level, moved by r²SCAN's step from its k-point to the true top, and the gap of 4.7 eV is HSE06's by our DFT code.", "As the Fermi level rises through the gap, the defect's charge goes from 0 to −1. (0/−1) isn't settled: at a charge of 0, the study in r²SCAN, with self-interaction taken out, traps its hole, and the hybrid binds it less than that study does, and by under 0.6 eV if at all, on a structure from that study. It isn't known whether the defect can turn positive.", "Counting from the valence-band top, the study from r²SCAN's energies, in the same gap, has (0/−1) at 0.98 eV. That study's energy at a charge of 0 isn't plain r²SCAN's, whose self-interaction tends to spread a carrier. The trapped hole's energy is taken from its orbital, as calculated in the same structure without that carrier.", "At a charge of −1, it has 5 N at 2.14 to 2.31 Å, where La had 5 N at 2.56 to 2.66 Å and 4 Cl at 3.05 to 3.18 Å (of which 4 Cl are now 3.61 to 3.80 Å away), and lies 0.7 Å off the site.", "With self-interaction taken out, the study in r²SCAN traps a hole 0.98 eV from the valence-band top, at a charge of 0. Methods can differ by half an eV or more on such a carrier, even on one structure.", "Much of the conduction-band bottom lies on La, whose 4f levels r²SCAN misplaces, so the defect's levels are less sure than usual.", "These further numbers aren't settled. A state at a charge of 0 isn't counted, since a carrier is bound less than in r²SCAN with its self-interaction taken out. If it is counted, then by HSE06's own states, at 0 and −1, (0/−1) lies 0.58 eV above the valence-band top.", "No starting structure put a second hole into the first one's distortion, so a state with two may lie lower than any here, which would deepen its level or add one.", "HSE06 often makes so wide a gap too narrow, by a few tenths of an eV or, in the widest, by over 2 eV, so levels may lie further from one edge or both than is given, and one just inside the true gap may be missed."]}, "run_times": {"this_property": ["Our DFT code, r²SCAN single point (10 atoms, 60 k-points): 7 s on 4 vCPUs (Intel Xeon 6975P-C).", "Our DFT code, HSE06 single point with band energies (10 atoms, 36 k-points, bands at 3 k-points): 48 s on 16 vCPUs (Intel Xeon).", "Our DFT code, r²SCAN single point with band energies (10 atoms, 120 k-points, bands at 4 k-points): 4 s on 4 vCPUs (AMD EPYC).", "Our DFT code, r²SCAN DFPT Γ-point phonons, permittivity and Born charges with their ground state (10 atoms, 60 k-points, further k-points of its own for the field's response): 21 s on 16 vCPUs (AMD EPYC).", "pydefect, finite-size charge corrections, 19 runs: 2 to 6 s each on 4 vCPUs, summing to 55 s.", "Its runs, timed or not, include those on the perfect crystal, and the semilocal search for the defect's structures."]}}